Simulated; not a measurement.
{"material": "amorphous Si₄₄La₂₄Ti₁₇Te₁₅ oxide", "family": "optical oxide films and glasses", "design": {"base": "Si", "second": "La", "second_percent": 24, "third": "Ti", "third_percent": 17, "fourth": "Te", "fourth_percent": 15}, "nominal_atomic_percent": {"La": 8.33, "O": 65.28, "Si": 15.28, "Te": 5.21, "Ti": 5.9}, "method": "One cell of this glass, which learned potentials quenched from the melt and DFT then relaxed. One cell's values scatter about the glass's. Springs kept the hot anions from pairing. So fast a quench leaves more disorder than a real glass has, and the composition may really crystallise or unmix. VASP then calculated the cells in r²SCAN+rVV10 at one k-point, without spin. A cell counts as relaxed if no force is over 0.15 eV/Å. A learned potential proposes how the ions follow a strain or a field, and directions in which it slides are pinned. That can leave one cell's modulus a fifth too high. The moduli are Voigt's averages, an upper bound. Neighbours are counted within 1.32 times the cation's usual distance to its three nearest anions, and their means are over the cations. The mean bond length averages each kind of bond's median. The formation energy is from the elements' crystals and molecules, whose runs had their own cutoff and k-meshes, with no correction. The electrons' responses are plain r²SCAN's. The spectrum is of independent electrons on a finer mesh, with the empty bands raised by HSE06's shift. Tauc's line is fitted where α is 30,000 to 200,000 per cm, and no gap is given where it ends well below the cells' lowest transitions. The index is at 633 nm, from ε∞ in a finite field, with that spectrum's dispersion.", "check_against_measurements": {"summary": "Against measurements on dense films and bulk glasses of oxides and oxynitrides, this method's mean error, and its root-mean-square error in a change, were: density 1% low and 5% (45 cases); Young's modulus 18% low and 21% (29 cases); index 1% high and 3% (34 cases); dielectric constant κ 3% low and 37% (76 cases); Tauc gap 13% low and 23% (31 cases, and 1 with no value). Over amorphous materials of all sorts, they were 1% high and 2% for 50 bond lengths, and 1% high and 13% for 53 coordination numbers. No formation energy or thermal conductivity was compared.", "properties": {"density": {"bar": "met", "least_change_taken_as_resolved": "12%"}, "Young's modulus": {"bar": "missed, with an error in a change of 21% (23% among films), against a bar of 11% and 64% for predicting no change", "least_change_taken_as_resolved": "26%"}, "refractive index": {"bar": "missed, with an error in a change of 4.1% among films, against a bar of 3.5% and 19% for predicting no change", "least_change_taken_as_resolved": "7%"}, "dielectric constant κ": {"bar": "missed, with an error in a change of 37% (45% among films), against a bar of 15% and 90% for predicting no change", "least_change_taken_as_resolved": "57%"}, "Tauc gap": {"bar": "missed, with an error in a change of 23%, against a bar of 9% and 39% for predicting no change", "least_change_taken_as_resolved": "26%"}, "mean bond length": {"bar": "missed, with an error in a change of 2.7% among films, against a bar of 2% and 22% for predicting no change", "least_change_taken_as_resolved": "4%"}, "mean coordination number": {"bar": "missed, with an error in a change of 13% (15% among films), against a bar of 10% and 69% for predicting no change", "least_change_taken_as_resolved": "17%"}}}, "atoms_in_the_cell": {"La": 8, "O": 64, "Si": 15, "Te": 5, "Ti": 6}, "density_g_per_cm3": 4.207, "youngs_modulus_gpa": 71.893, "mean_coordination": 5.029, "mean_bond_length_angstrom": 2.04, "formation_energy_ev_per_atom": -2.94, "bulk_modulus_gpa": 57.927, "shear_modulus_gpa": 27.797, "failures": [], "structure_from_the_learned_potential": {"cubic_cell_side_angstrom": 11.118, "positions_angstrom": {"La": [[9.21, 8.103, 10.487], [1.296, 4.902, 4.983], [1.685, 10.019, 1.81], [6.924, 0.983, 7.029], [6.904, 8.801, 5.012], [3.79, 6.168, 2.39], [10.803, 9.139, 6.285], [9.123, 3.522, 2.386]], "O": [[0.278, 8.834, 3.772], [1.93, 4.683, 2.802], [9.024, 3.198, 0.004], [6.4, 0.03, 4.801], [2.354, 6.118, 0.585], [1.279, 7.426, 6.324], [1.27, 10.984, 5.85], [1.95, 3.02, 0.672], [3.26, 4.076, 9.598], [6.177, 5.456, 1.532], [6.178, 9.639, 7.095], [2.174, 2.672, 7.723], [6.808, 7.785, 0.179], [1.734, 2.675, 5.061], [3.041, 6.739, 4.541], [4.712, 1.667, 3.546], [5.815, 2.818, 5.866], [5.033, 8.313, 9.159], [9.893, 4.107, 4.694], [1.34, 9.797, 8.135], [5.707, 0.037, 9.818], [9.096, 5.21, 9.119], [8.667, 7.361, 5.866], [8.69, 6.003, 0.8], [6.566, 3.726, 10.494], [7.777, 5.786, 3.548], [0.24, 2.654, 2.694], [9.004, 10.089, 4.689], [7.319, 7.213, 8.853], [3.878, 1.712, 10.72], [8.695, 1.528, 3.267], [2.766, 5.324, 6.989], [0.012, 1.306, 8.25], [5.314, 5.935, 10.199], [1.791, 10.825, 10.779], [10.949, 4.528, 1.135], [8.047, 10.228, 10.632], [10.922, 3.656, 6.975], [9.032, 10.716, 7.858], [4.502, 4.491, 4.028], [9.01, 8.057, 2.449], [10.535, 6.387, 3.778], [3.534, 8.957, 6.996], [9.869, 7.644, 8.181], [7.943, 1.914, 9.062], [0.316, 3.626, 9.514], [8.618, 4.95, 6.514], [3.406, 0.16, 8.544], [10.668, 9.857, 9.913], [11.065, 6.359, 10.379], [3.966, 0.264, 5.766], [5.16, 7.243, 6.609], [0.305, 7.705, 1.437], [7.149, 1.399, 0.437], [1.597, 8.308, 10.398], [6.102, 8.123, 2.79], [5.015, 2.129, 8.392], [5.883, 10.307, 1.201], [4.495, 10.11, 3.448], [2.084, 0.58, 3.252], [3.767, 8.554, 1.58], [4.35, 4.039, 0.771], [8.727, 2.2, 6.288], [10.46, 10.788, 2.09]], "Si": [[3.298, 3.187, 10.975], [6.077, 7.336, 9.913], [9.468, 3.557, 6.206], [6.706, 10.985, 11.1], [7.67, 2.556, 10.504], [1.216, 9.762, 9.745], [4.841, 0.272, 4.409], [5.669, 4.781, 0.16], [1.08, 3.743, 1.822], [4.459, 0.985, 9.403], [5.081, 9.256, 2.159], [10.593, 7.788, 2.885], [5.068, 8.573, 7.539], [0.586, 2.808, 8.15], [1.151, 7.004, 0.137]], "Te": [[8.781, 10.8, 2.901], [3.766, 3.771, 7.77], [0.756, 1.268, 4.343], [9.687, 0.45, 9.364], [5.792, 3.192, 4.053]], "Ti": [[7.538, 6.819, 1.808], [3.038, 7.104, 6.263], [2.706, 10.67, 6.985], [10.245, 4.656, 10.419], [9.013, 5.912, 4.782], [8.66, 6.454, 7.815]]}}, "structure_relaxed_by_dft": {"cubic_cell_side_angstrom": 11.118, "positions_angstrom": {"La": [[9.197, 8.109, 10.461], [1.317, 4.891, 4.987], [1.675, 10.029, 1.81], [6.944, 0.982, 7.027], [6.869, 8.787, 5.022], [3.794, 6.16, 2.38], [10.77, 9.148, 6.284], [9.143, 3.532, 2.395]], "O": [[0.282, 8.826, 3.765], [1.938, 4.69, 2.801], [9.005, 3.217, 0.021], [6.399, 0.022, 4.811], [2.356, 6.1, 0.561], [1.263, 7.416, 6.329], [1.235, 11.001, 5.854], [1.954, 3.035, 0.655], [3.298, 4.093, 9.568], [6.199, 5.448, 1.522], [6.171, 9.666, 7.108], [2.16, 2.67, 7.768], [6.811, 7.789, 0.189], [1.744, 2.653, 5.091], [3.05, 6.748, 4.55], [4.716, 1.656, 3.54], [5.854, 2.816, 5.828], [5.02, 8.331, 9.168], [9.92, 4.105, 4.703], [1.318, 9.806, 8.12], [5.707, 0.025, 9.827], [9.062, 5.217, 9.113], [8.648, 7.367, 5.837], [8.708, 5.982, 0.756], [6.55, 3.723, 10.457], [7.822, 5.746, 3.514], [0.256, 2.664, 2.71], [8.989, 10.095, 4.694], [7.316, 7.236, 8.858], [3.884, 1.727, 10.698], [8.68, 1.539, 3.286], [2.776, 5.324, 6.991], [11.112, 1.314, 8.297], [5.314, 5.951, 10.198], [1.786, 10.825, 10.773], [10.949, 4.538, 1.138], [8.053, 10.236, 10.658], [10.934, 3.668, 6.996], [9.051, 10.713, 7.904], [4.484, 4.472, 4.026], [9.026, 8.042, 2.421], [10.559, 6.372, 3.762], [3.521, 8.963, 7.013], [9.862, 7.619, 8.155], [7.978, 1.896, 9.081], [0.284, 3.651, 9.545], [8.626, 4.949, 6.504], [3.405, 0.136, 8.548], [10.669, 9.849, 9.921], [11.056, 6.371, 10.366], [3.943, 0.257, 5.763], [5.184, 7.272, 6.603], [0.329, 7.706, 1.423], [7.131, 1.408, 0.444], [1.617, 8.304, 10.371], [6.112, 8.106, 2.788], [5.028, 2.097, 8.363], [5.872, 10.308, 1.215], [4.51, 10.079, 3.474], [2.083, 0.564, 3.275], [3.763, 8.548, 1.584], [4.355, 4.048, 0.761], [8.764, 2.187, 6.302], [10.457, 10.824, 2.138]], "Si": [[3.303, 3.206, 10.955], [6.073, 7.354, 9.919], [9.488, 3.555, 6.213], [6.7, 10.988, 11.116], [7.665, 2.559, 10.51], [1.214, 9.759, 9.736], [4.836, 0.267, 4.41], [5.675, 4.785, 0.143], [1.087, 3.749, 1.814], [4.464, 0.975, 9.395], [5.084, 9.244, 2.166], [10.607, 7.776, 2.866], [5.063, 8.593, 7.548], [0.571, 2.819, 8.191], [1.161, 7.004, 0.113]], "Te": [[8.772, 10.823, 2.92], [3.753, 3.751, 7.742], [0.763, 1.266, 4.356], [9.687, 0.454, 9.407], [5.78, 3.186, 4.026]], "Ti": [[7.561, 6.802, 1.789], [3.02, 7.121, 6.27], [2.691, 10.681, 6.985], [10.206, 4.691, 10.44], [9.035, 5.914, 4.774], [8.634, 6.443, 7.811]]}}, "run_times": ["melt and quench on the learned potential PET-MAD-S 1.6 (with VASP's single points, to correct its pressure), 6 runs (98 atoms): 8,978 to 9,995 s each on 4 vCPUs (AMD EPYC).", "r²SCAN+rVV10 relaxation in VASP, 6 runs (98 atoms): 744 to 1,691 s each on 16 vCPUs (AMD EPYC).", "r²SCAN response to a field in VASP, 4 runs (98 atoms): 2,361 to 3,406 s each on 16 vCPUs (AMD EPYC).", "r²SCAN+rVV10 force constants in VASP, 4 runs (98 atoms): 633 to 2,022 s each on 16 vCPUs (AMD EPYC, Intel Xeon).", "r²SCAN+rVV10 elastic constants in VASP, 6 runs (98 atoms): 892 to 2,803 s each on 16 vCPUs (AMD EPYC, Intel Xeon).", "HSE06 levels in VASP, 4 runs (98 atoms): 284 to 369 s each on 16 vCPUs (AMD EPYC).", "r²SCAN optical spectrum in VASP, 4 runs (98 atoms): 971 to 1,442 s each on 16 vCPUs (AMD EPYC).", "r²SCAN response to a field in VASP (again, by damped steps, as the Born charges had missed their sum rule), 2 runs (98 atoms): 1,298 to 2,400 s each on 16 vCPUs (AMD EPYC, Intel Xeon)."]}